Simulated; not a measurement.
{"property": "binding of a point defect to a dislocation", "host": "GaSb", "host_structure": "zinc-blende", "dislocation": "90° Shockley partial", "burgers_vector": "1/6⟨112⟩, 2.50 Å long", "line": "⟨110⟩", "glide_plane": "{111}", "core": "Sb core", "form": "glide set, with the double-period reconstruction", "defect": "C in place of Sb", "series": ["Substitutes for Sb, and its vacancy, at the 90° Shockley partial (Sb core; double period) in GaSb, by defect", "C in place of Sb at the dislocations of GaSb, by dislocation"], "definition": "The defect's energy in the perfect crystal less that at its best place found at the core, each over the same cell without it, so that a positive value means attraction. The defect is defined by the atoms added and removed, and may take any shape. The main value has the Fermi level at the middle of each method's own gap, and on each side the charge that HSE06 makes stable there, among those found. The cores' own bands keep their filling.", "cell": "A periodic cell of 576 atoms, 17.3 Å long along the line, has two straight dislocations of opposite sign, joined by a ribbon of intrinsic stacking fault. Each lies 21 Å from the nearest other, and the cell was strained to cancel its mean stress, except along the line. The two cores are chemically unlike, and can carry opposite charges, which shifts each one's electrostatic potential. One dislocation takes the defect.", "method": "Plane-wave PAW DFT in our DFT code, at 0 K, with no vibrations or spin–orbit coupling. Every run has a cutoff of 330 eV (the middle of its fade, and below the program's default for many elements), with our DFT code's larger frozen core for Sb, and Gaussian smearing of 0.01 eV. r²SCAN relaxed the structures, at its own lattice. The values in HSE06 and a dielectric-dependent r²SCAN hybrid (6.4% exact exchange, which is 1/ε∞ in r²SCAN) are single points on those. Each supercell's energy follows our DFT code's search for lower electronic states, magnetic ones included. The reference is a perfect supercell of 576 atoms with the same length along the line. Forces are under 0.02 eV/Å, at the k-point (¼, ¼, ¼). Charged cells have Kumagai and Oba's correction, with r²SCAN's static permittivity (a mean of 16.8), and the two cells are aligned by the potential at the atoms farthest from the cores. A charge counts only where our own test finds its carriers bound to the defect, and not spread through the cell or along a core. A carrier that only a hybrid's own relaxation would trap is missed.", "search": "At the core the learned potential PET-MAD made 64 relaxations, from unlike sites and from random leaps. At each charge of the main search another learned potential relaxed 44 starts. DFT relaxed 13 structures: the lowest of those and some sites picked for their strain or bonding, and at other charges its own lowest and some with a bond opened. The perfect crystal was searched likewise, with 3 in DFT.", "known_errors": "This kind of calculation missed its small check against measurements. In Si, r²SCAN binds neutral O 44% and neutral B 90% more strongly than measured, and neutral Au 53% more weakly, though measurements average over sites. A weaker check of sites, mostly against images of nitride alloys, passed with 9 of 10: in eight cases in GaN, AlN and diamond (four from one experiment) r²SCAN puts the solute on the observed side of the core, as its size alone would, and in GaN it picks the dislocation that gathers more Al, but not the one that gathers more Mg. Binding energies in other hosts, and the charge levels, are unchecked. In 15 repeats, a cell with 1.8 times the atoms changed r²SCAN's binding by 0.025 eV (3%) on average, and by up to 0.08 eV (20%) for a charged dopant in GaAs. In 5, a longer line changed it by 0.016 eV (1%) on average. In 29 random cases, two searches from different seeds, one twice as wide and neither with exchanges of atoms, gave main values within 0.05 eV in 25. For a vacancy and an interstitial in SiC they differed by 0.6 and 0.7 eV (19 and 66%). In 6 cases the energy at some charge differed by over 0.1 eV, so the other charges and the levels are less sure. On 67 bindings in 14 semiconductors, r²SCAN in VASP differed by 0.024 eV (2%) on average, and at most by 0.18 eV (43%), for Cu in InP. That leaves out five in which VASP ended in another spin state, and those in which it gave no value. In 58 tests of r²SCAN, PBEsol and RPBE on small cells, these settings gave forces within 0.5% of those at 600 eV with the default cores.", "doubts": ["A charged defect's binding here includes the electrostatic potential of a charged line, which depends on the distance to the other core, and in a real crystal on its screening.", "Some of these results are doubtful; see the notes after them."], "charge": {"at_the_core": -1, "in_the_perfect_crystal": -1}, "binding_energy_eV": {"r²SCAN": 0.93, "HSE06": 0.98, "dielectric-dependent r²SCAN hybrid": 0.97}, "agreement": "All find attraction. They span 0.05 eV, or 5% of their mean size.", "by_charge": {"+1": {"r²SCAN at the core": "leaves holes in a band", "r²SCAN in the perfect crystal": "leaves holes in a band"}, "0": {"r²SCAN at the core": "leaves holes in a band", "r²SCAN in the perfect crystal": "leaves holes in a band"}, "−1": {"r²SCAN at the core": "4 Ga at 2.02–2.05 Å, 0.0 μB", "r²SCAN in the perfect crystal": "4 Ga at 2.07 Å, 0.0 μB", "binding_eV": {"r²SCAN": 0.93, "HSE06": 0.98}}}, "charge_levels": {"about": "Transitions between the charges that count, in eV above the perfect crystal's valence edge, so with no shallow, hydrogen-like ones. HSE06 has only the charges that r²SCAN makes stable in or near its gap, at the core or in the crystal. The core's are given only within the window in which the clean core stays neutral, as judged by the clean array's bands and by opening a bond to trap two carriers. Here it's narrowed by a deeper trap, which separate runs found by relaxing a guest's charged form without the guest.", "r²SCAN": {"crystal's_gap": 0.42, "in_the_perfect_crystal": "none found", "window": [0.07, 0.2], "at_the_core": "none found", "binding_eV_with_the_Fermi_level_at_the_window's_ends": [0.93, 0.93]}, "HSE06": {"crystal's_gap": 0.78, "in_the_perfect_crystal": "none found", "window": [0.1, 0.42], "at_the_core": "none found", "binding_eV_with_the_Fermi_level_at_the_window's_ends": [0.98, 0.98]}}, "by_place": {"about": "r²SCAN's binding at each unlike place that it relaxed, with the charge −1 there and in the perfect crystal.", "columns": ["x from the core's middle (Å)", "y", "the clean site's volume (% over the crystal's)", "nearest atoms", "binding (eV)"], "rows": [[-2.2, -4.4, -5.3, "4 Ga at 2.02–2.05 Å", 0.93], [1.5, -4.4, -4.8, "4 Ga at 2.02–2.05 Å", 0.82], [-9.8, 10.0, 0.2, "4 Ga at 2.07 Å", -0.01, "between the dislocations"], [-3.0, -1.0, 8.5, "3 Ga + 1 Sb at 2.05–2.32 Å", -0.05], [1.0, -1.0, 5.1, "3 Ga + 1 Sb at 2.03–2.38 Å", -0.06]]}, "structures_in_r²SCAN": {"about": "Of the main states. Atoms are given in Å from the guest, with z along the line, and at the core y normal to {111}. The crystal's nearest neighbours are 2.66 Å apart. A Löwdin charge depends on its basis, and suits only a comparison of the two places.", "clean_core": {"period_ang": 8.67, "in_8.67_ang_of_line": {"rings_of_3_4_5_or_7_atoms": {"5": 4, "7": 8}, "atoms_without_their_four_usual_neighbours": {"Sb bonded to 3 Ga and 1 Sb": 4}}, "shortest_and_longest_bonds_ang": {"Ga–Sb": [2.6, 2.78], "Sb–Sb": [2.91, 2.91]}, "least_and_greatest_bond_angle_deg": [95, 134]}, "at_the_core": {"ang_from_the_core's_middle": 4.9, "side": "the extra half-plane's (compressed)", "clean_site's_Voronoi_volume_percent_over_the_crystal's": -5.3, "clean_site's_neighbours": {"Ga": 4}, "electron's_potential_energy_at_the_clean_site_over_the_far_atoms'_eV": -0.04, "nearest_atoms": "4 Ga at 2.02–2.05 Å", "ang_off_its_site": 0.06, "host_atoms_that_moved_over_0.3_bonds": 0, "Lowdin_charge_e": -0.74, "moment_added_to_the_cell_muB": 0.0, "charge_correction_eV": 0.03, "atoms": ["C 0.00 0.00 0.00", "Ga 1.89 0.68 0.15", "Ga -0.02 -2.04 -0.02", "Ga -0.96 0.70 1.66", "Ga -0.86 0.76 -1.69", "Sb 1.85 3.38 0.68", "Sb -0.77 3.39 1.84", "Sb 3.53 0.00 -1.92", "Sb -3.46 0.15 -2.12", "Sb 1.15 -3.31 2.07", "Sb -2.40 -3.31 -0.03", "Sb -3.52 0.10 2.07", "Sb 1.14 -3.33 -2.10", "Sb 3.53 0.02 2.19", "Sb 0.03 0.16 4.18", "Sb 0.03 0.14 -4.20", "Sb -0.75 3.51 -2.17"]}, "in_the_perfect_crystal": {"nearest_atoms": "4 Ga at 2.07 Å", "ang_off_its_site": 0.0, "host_atoms_that_moved_over_0.3_bonds": 0, "Lowdin_charge_e": -0.71, "moment_added_to_the_cell_muB": 0.0, "charge_correction_eV": 0.03, "atoms": ["C 0.00 0.00 0.00", "Ga 0.00 -2.07 0.00", "Ga 1.95 0.69 0.00", "Ga -0.98 0.69 1.69", "Ga -0.97 0.69 -1.69", "Sb 1.20 -3.41 2.08", "Sb 1.20 -3.41 -2.08", "Sb 3.61 0.01 -2.08", "Sb 3.62 0.01 2.08", "Sb -2.40 -3.41 0.00", "Sb 2.42 3.40 0.00", "Sb -1.21 3.40 2.10", "Sb -3.61 0.01 2.10", "Sb -1.21 3.40 -2.10", "Sb -3.61 0.01 -2.10", "Sb -0.02 0.01 4.19", "Sb -0.02 0.01 -4.19"]}}, "notes_on_the_results": {"doubts": ["In r²SCAN the clean cell would itself take up charge at that Fermi level, so the neutral line isn't the true reference there.", "Our DFT code warned of gap_may_close in HSE06 and the dielectric-dependent r²SCAN hybrid."]}, "run_times": ["r²SCAN relaxation of the host alone in the dipole's cell, with a search for lower electronic states, in our DFT code (576 atoms): 64 s on one H100.", "a search of a defect's sites and shapes, with the learned potential PET-MAD, 2 runs (576 atoms): 203 to 249 s each on 16 vCPUs (AMD EPYC).", "r²SCAN relaxation of the defect in the dipole's cell, with a search for lower electronic states, in our DFT code, 13 runs (576 atoms): 62 to 135 s each on one H100.", "relaxations with a learned potential, and not DFT, 6 runs (576 atoms): 2 to 7 s each on one shared H100.", "HSE06 single point of the defect in the dipole's cell, with a search for lower electronic states, in our DFT code (576 atoms): 148 s on one H100.", "HSE06 single point of the host alone in the dipole's cell, with a search for lower electronic states, in our DFT code (576 atoms): 132 s on one H100.", "r²SCAN relaxation of carriers that the clean core traps, in the dipole's cell, with a search for lower electronic states, in our DFT code, 2 runs (576 atoms): 67 to 74 s each on one H100.", "HSE06 single point of carriers that the clean core traps, in the dipole's cell, with a search for lower electronic states, in our DFT code (576 atoms): 142 s on one H100.", "dielectric-dependent r²SCAN hybrid single point of the defect in the dipole's cell, with a search for lower electronic states, in our DFT code (576 atoms): 171 s on one H100.", "dielectric-dependent r²SCAN hybrid single point of the host alone in the dipole's cell, with a search for lower electronic states, in our DFT code (576 atoms): 180 s on one H100.", "r²SCAN relaxation of the host alone in the perfect supercell, with a search for lower electronic states, in our DFT code (576 atoms): 57 s on one H100.", "r²SCAN relaxation of the defect in the perfect supercell, with a search for lower electronic states, in our DFT code, 3 runs (576 atoms): 58 to 69 s each on one H100.", "HSE06 single point of the defect in the perfect supercell, with a search for lower electronic states, in our DFT code (576 atoms): 144 s on one H100.", "HSE06 single point of the host alone in the perfect supercell, with a search for lower electronic states, in our DFT code (576 atoms): 136 s on one H100.", "dielectric-dependent r²SCAN hybrid single point of the defect in the perfect supercell, with a search for lower electronic states, in our DFT code (576 atoms): 172 s on one H100.", "dielectric-dependent r²SCAN hybrid single point of the host alone in the perfect supercell, with a search for lower electronic states, in our DFT code (576 atoms): 161 s on one H100."]}